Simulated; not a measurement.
{"material": "Cmcm NiB(010) on Fm-3m NbN(100)", "family": "joints between two conductors", "design": {"substrate": "NbN", "film": "NiB", "fit": 1}, "method": "One abrupt interface between two stoichiometric slabs in vacuum, at 0 K, with the film strained to the substrate. Indices are on the axes of each space group's standard setting. Each crystal was relaxed beforehand in r²SCAN+rVV10 in VASP. The learned potential PET-MAD ranked its faces and endings, and with D3 chose the arrangement, and but for magnetic metals and some other magnets set the film's thinning and inner displacements and each slab's far face, which DFT holds as they are. r²SCAN+rVV10 in our DFT code (PAW, 480 eV, dipole correction) relaxed up to 6 Å on each side of the interface, and the same atoms of each slab alone, for up to three pairs of endings. The values are those of the pair with the highest work of separation less the cost of its two cuts, which is the potential's less what the bare slabs gain in DFT.", "check_against_measurements": {"summary": "The works were compared with published values for 30 pairs. The 6 pairs of solid elements, whose values rest on estimated surface energies, were 0.27 J/m² off (root mean square), but the 24 of a metal on a carbide, nitride or boride, mostly measured as liquid drops and then raised by 28% (the median by which the solid metals' calculated surface energies exceed their liquids' measured surface tensions), were 1.3 J/m² too high on average, and their differences hardly beat predicting none (1.15 against 1.26 J/m²). The work functions of 41 faces, nearly all of elements, were 0.31 eV off, and 0.11 eV too low on average. Works between other compounds, and the distance, are unchecked. About a fifth of the library was added after this comparison: most of its magnets, ordered alloys and semimetals, every crystal of over 24 atoms, and those with Pr, Nd or a noble gas.", "properties": {"work of separation": {"bar": "missed, with an error in a change of 1.18 J/m², against a bar of 0.45 and 1.44 for predicting no change", "least_change_taken_as_resolved": "1.45 J/m²"}, "contact potential": {"bar": "missed, with an error in a change of 0.41 eV, against a bar of 0.30 and 0.82 for predicting no change", "least_change_taken_as_resolved": "0.45 eV"}}}, "warnings": ["Nothing tests how far the two crystals would react in time, or whether this interface could be grown. Other faces, endings or oxygen contents can give very different values."], "substrate": {"formula": "NbN", "space_group": "Fm-3m", "lattice_lengths_A": [4.404, 4.404, 4.404], "face": "(100)", "cells_in_the_ending": 1, "outer_planes_before_relaxing": "NbN, NbN at 2.2 Å", "on_the_relaxed_bare_face": "each element's outermost atom lies at a depth of 0.0 Å for N and 0.4 Å for Nb", "bare_work_function_eV": 3.25}, "film": {"formula": "NiB", "space_group": "Cmcm", "lattice_lengths_A": [2.908, 7.304, 2.959], "face": "(010)", "cells_in_the_ending": 1, "outer_planes_before_relaxing": "Ni, B at 0.6 Å, B at 1.6 Å, Ni at 2.1 Å", "on_the_relaxed_bare_face": "each element's outermost atom lies at a depth of 0.0 Å for Ni and 0.4 Å for B", "note": "The lattice lengths are the unstrained crystal's, and the bare levels the strained film's.", "bare_work_function_eV": 5.14}, "fit": "9 cells of NiB(010) on 8 of NbN(100), with [001] along [001], in 77.6 Å² and 204 atoms; the film is strained by +1.0% and −0.8% in the plane and +0.0% along its normal", "values": {"work_of_separation_J_per_m2": 2.08, "shortest_distance_across_A": 2.02, "contact_potential_eV": 1.89}, "standard_errors": {}, "definitions": {"work_of_separation_J_per_m2": "The energy to part the interface into two relaxed slabs, with the film still strained.", "shortest_distance_across_A": "The shortest distance between an atom of the substrate and one of the film.", "contact_potential_eV": "The film's work function less the substrate's, on the bare faces that join."}, "search": ["the learned potential PET-MAD, with D3's dispersion, relaxed 32 placings, and has a work of separation of 2.07 J/m² for this one", "NbN ends, before relaxing and in one cell of its face, in NbN, NbN at 2.2 Å", "NiB ends, before relaxing and in one cell of its face, in Ni, B at 0.6 Å, B at 1.6 Å, Ni at 2.1 Å"], "other_endings": [], "bonding": "shortest distance across 2.02 Å (Ni–N, the film's atom first); contacts within 1.17 times their covalent radii and 0.7 Å of both atoms' shortest: Ni–N 1.3 per nm² at 2.02 Å, B–Nb 5.2 per nm² at 2.47–2.72 Å, Ni–Nb 15.5 per nm² at 2.60–2.69 Å", "structure": {"cell_A": [[6.229, 6.229, 0.0], [-6.229, 6.229, 0.0], [0.0, 0.0, 35.84]], "symbols": "Nb N Nb N Nb N Nb N Nb N Nb N Nb N Nb N Nb N Nb N Nb N Nb N Nb N Nb N Nb N Nb N Nb N Nb N Nb N Nb N Nb N Nb N Nb N Nb N Nb N Nb N Nb N Nb N Nb N Nb N Nb N Nb N Nb N Nb N Nb N Nb N Nb N Nb N Nb N Nb N Nb N Nb N Nb N Nb N Nb N Nb N Nb N Nb N Ni B B Ni Ni B B Ni Ni B B Ni Ni B B Ni Ni B B Ni Ni B B Ni Ni B B Ni Ni B B Ni Ni B B Ni Ni B B Ni Ni B B Ni Ni B B Ni Ni B B Ni Ni B B Ni Ni B B Ni Ni B B Ni Ni B B Ni Ni B B Ni Ni B B Ni Ni B B Ni Ni B B Ni Ni B B Ni Ni B B Ni Ni B B Ni Ni B B Ni Ni B B Ni Ni B B Ni", "substrate_atoms": 96, "positions_from_the_learned_potential_A": [[-1.55, 4.67, 6.82], [-3.11, 3.12, 6.54], [-3.11, 3.12, 8.74], [-1.56, 4.67, 8.93], [-1.56, 4.67, 11.09], [-3.11, 3.11, 11.09], [-2.91, 3.11, 13.29], [-1.55, 4.89, 13.3], [-1.46, 4.6, 15.49], [-3.2, 3.21, 15.48], [-3.0, 3.16, 17.61], [-1.55, 4.74, 17.78], [-1.55, 7.79, 6.82], [-3.11, 6.23, 6.54], [-3.11, 6.23, 8.74], [-1.56, 7.79, 8.93], [-1.56, 7.79, 11.09], [-3.11, 6.23, 11.09], [-3.1, 6.44, 13.3], [-1.33, 7.79, 13.22], [-1.63, 7.91, 15.41], [-3.02, 6.16, 15.5], [-3.1, 6.27, 17.62], [-1.54, 7.85, 17.53], [-4.67, 7.79, 6.82], [-6.22, 6.23, 6.54], [0.0, 0.0, 8.74], [1.56, 1.56, 8.93], [-4.67, 7.79, 11.09], [-6.23, 6.23, 11.09], [-6.03, 6.23, 13.31], [1.55, 1.77, 13.2], [-4.58, 7.72, 15.39], [-0.06, 0.08, 15.57], [-6.15, 6.3, 18.03], [1.59, 1.59, 17.47], [1.56, 4.67, 6.82], [0.01, 3.12, 6.54], [0.0, 3.12, 8.74], [1.56, 4.67, 8.93], [1.56, 4.67, 11.09], [0.0, 3.11, 11.09], [0.01, 3.33, 13.29], [1.78, 4.68, 13.24], [1.5, 4.75, 15.44], [0.11, 3.02, 15.47], [-0.02, 3.22, 17.61], [1.61, 4.69, 17.57], [1.56, 7.79, 6.82], [0.01, 6.23, 6.54], [0.0, 6.23, 8.74], [1.56, 7.79, 8.93], [1.56, 7.79, 11.09], [0.0, 6.23, 11.09], [0.22, 6.24, 13.29], [1.55, 8.02, 13.21], [1.63, 7.73, 15.39], [-0.07, 6.34, 15.49], [0.05, 6.19, 17.62], [1.6, 7.8, 17.47], [-4.67, 4.67, 6.82], [0.01, 9.34, 6.54], [0.0, 9.34, 8.74], [-4.67, 4.67, 8.93], [1.56, 10.9, 11.09], [0.0, 9.34, 11.09], [-0.01, 9.56, 13.32], [-4.45, 4.67, 13.22], [1.46, 10.99, 15.41], [0.06, 9.31, 15.56], [0.06, 9.34, 18.04], [-4.67, 4.71, 17.54], [-1.55, 10.9, 6.82], [-3.11, 9.34, 6.54], [3.12, 3.12, 8.74], [4.67, 4.67, 8.93], [-1.56, 10.9, 11.09], [-3.11, 9.34, 11.09], [-2.91, 9.35, 13.31], [4.65, 4.89, 13.23], [-1.49, 10.87, 15.46], [3.06, 3.2, 15.55], [-3.12, 9.33, 18.05], [-1.51, 10.91, 17.57], [-1.55, 1.56, 6.82], [3.12, 6.23, 6.54], [3.12, 6.23, 8.74], [-1.56, 1.56, 8.93], [-1.56, 1.56, 11.09], [3.11, 6.23, 11.09], [3.12, 6.45, 13.3], [-1.33, 1.56, 13.23], [-1.62, 1.63, 15.44], [3.17, 6.19, 15.56], [3.12, 6.28, 18.05], [-1.53, 1.57, 17.56], [1.6, 7.82, 29.3], [1.6, 9.89, 28.89], [0.56, 8.86, 27.86], [0.56, 10.93, 27.26], [0.56, 8.86, 25.77], [0.56, 10.93, 25.21], [-0.47, 9.89, 24.23], [1.62, 9.89, 23.65], [1.6, 7.82, 22.13], [1.6, 9.89, 21.57], [0.53, 8.89, 20.48], [0.51, 10.94, 20.16], [-2.55, 3.67, 29.3], [-2.55, 5.74, 28.89], [-3.59, 4.7, 27.86], [-3.59, 6.78, 27.26], [-3.59, 4.7, 25.77], [-3.59, 6.78, 25.21], [-4.62, 5.74, 24.21], [-2.55, 5.74, 23.64], [-2.54, 3.67, 22.14], [-2.51, 5.7, 21.54], [-3.57, 4.68, 20.55], [-3.54, 6.74, 20.09], [-0.47, 5.74, 29.3], [-0.47, 7.82, 28.89], [-1.51, 6.78, 27.86], [-1.52, 8.86, 27.26], [-1.52, 6.78, 25.77], [-1.51, 8.86, 25.21], [-2.55, 7.81, 24.21], [-0.47, 7.81, 23.65], [-0.48, 5.74, 22.14], [-0.47, 7.82, 21.58], [-1.49, 6.76, 20.56], [-1.52, 8.91, 20.17], [3.68, 5.74, 29.3], [3.68, 7.82, 28.89], [2.64, 6.78, 27.86], [2.64, 8.86, 27.26], [2.64, 6.78, 25.77], [2.64, 8.86, 25.21], [1.6, 7.82, 24.2], [3.68, 7.83, 23.65], [3.67, 5.75, 22.2], [3.67, 7.82, 21.56], [2.68, 6.74, 20.47], [2.62, 8.85, 20.08], [-0.47, 1.59, 29.3], [-0.47, 3.67, 28.89], [-1.51, 2.63, 27.86], [-1.52, 4.7, 27.26], [-1.52, 2.63, 25.77], [-1.51, 4.7, 25.21], [-2.55, 3.67, 24.21], [-0.48, 3.67, 23.64], [-0.46, 1.6, 22.15], [-0.51, 3.7, 21.54], [-1.54, 2.65, 20.55], [-1.51, 4.7, 19.86], [1.6, 3.67, 29.3], [1.6, 5.74, 28.89], [0.56, 4.7, 27.86], [0.56, 6.78, 27.26], [0.56, 4.7, 25.77], [0.56, 6.78, 25.21], [-0.48, 5.74, 24.21], [1.59, 5.75, 23.65], [1.59, 3.66, 22.15], [1.6, 5.75, 21.56], [0.54, 4.73, 20.55], [0.57, 6.8, 20.08], [-0.47, 9.89, 29.3], [-0.47, 11.97, 28.89], [-1.51, 10.93, 27.86], [4.71, 6.78, 27.26], [-1.52, 10.93, 25.77], [4.72, 6.78, 25.21], [3.67, 5.75, 24.22], [-0.46, 11.98, 23.67], [-0.46, 9.89, 22.2], [-0.45, 11.99, 21.65], [-1.51, 10.93, 20.64], [4.74, 6.71, 20.17], [-4.63, 5.74, 29.3], [-4.63, 7.82, 28.89], [-5.66, 6.78, 27.86], [0.56, 2.63, 27.26], [-5.67, 6.78, 25.77], [0.56, 2.63, 25.21], [-0.48, 1.6, 24.21], [-4.63, 7.82, 23.64], [-4.62, 5.75, 22.15], [-4.63, 7.82, 21.54], [-5.67, 6.78, 20.46], [0.51, 2.67, 20.09], [-2.55, 7.82, 29.3], [-2.55, 9.89, 28.89], [-3.59, 8.86, 27.86], [2.64, 4.7, 27.26], [-3.59, 8.86, 25.77], [2.64, 4.7, 25.21], [1.6, 3.67, 24.21], [-2.56, 9.89, 23.67], [-2.56, 7.81, 22.16], [-2.57, 9.87, 21.65], [-3.59, 8.86, 20.46], [2.71, 4.69, 20.17]], "relaxed_positions_A": [[-1.55, 4.67, 6.82], [-3.11, 3.12, 6.54], [-3.11, 3.12, 8.74], [-1.56, 4.67, 8.93], [-1.56, 4.67, 11.09], [-3.11, 3.11, 11.09], [-2.9, 3.12, 13.24], [-1.55, 4.84, 13.37], [-1.54, 4.65, 15.61], [-3.18, 3.15, 15.44], [-3.03, 3.19, 17.58], [-1.56, 4.7, 17.96], [-1.55, 7.79, 6.82], [-3.11, 6.23, 6.54], [-3.11, 6.23, 8.74], [-1.56, 7.79, 8.93], [-1.56, 7.79, 11.09], [-3.11, 6.23, 11.09], [-3.21, 6.29, 13.28], [-1.49, 7.7, 13.2], [-1.61, 7.91, 15.37], [-3.08, 6.2, 15.48], [-3.04, 6.17, 17.61], [-1.57, 7.8, 17.56], [-4.67, 7.79, 6.82], [-6.22, 6.23, 6.54], [0.0, 0.0, 8.74], [1.56, 1.56, 8.93], [-4.67, 7.79, 11.09], [-6.23, 6.23, 11.09], [-6.1, 6.19, 13.35], [1.48, 1.68, 13.2], [-4.62, 7.76, 15.4], [-0.04, 0.05, 15.61], [-6.2, 6.27, 18.06], [1.57, 1.57, 17.48], [1.56, 4.67, 6.82], [0.01, 3.12, 6.54], [0.0, 3.12, 8.74], [1.56, 4.67, 8.93], [1.56, 4.67, 11.09], [0.0, 3.11, 11.09], [-0.22, 3.1, 13.24], [1.54, 4.49, 13.2], [1.63, 4.73, 15.37], [0.07, 3.11, 15.44], [-0.09, 3.22, 17.6], [1.56, 4.69, 17.56], [1.56, 7.79, 6.82], [0.01, 6.23, 6.54], [0.0, 6.23, 8.74], [1.56, 7.79, 8.93], [1.56, 7.79, 11.09], [0.0, 6.23, 11.09], [0.18, 6.23, 13.26], [1.58, 7.96, 13.22], [1.6, 7.73, 15.41], [-0.02, 6.26, 15.46], [-0.04, 6.17, 17.59], [1.58, 7.79, 17.5], [-4.67, 4.67, 6.82], [0.01, 9.34, 6.54], [0.0, 9.34, 8.74], [-4.67, 4.67, 8.93], [1.56, 10.9, 11.09], [0.0, 9.34, 11.09], [-0.07, 9.39, 13.36], [-4.6, 4.56, 13.19], [1.44, 10.94, 15.36], [0.03, 9.31, 15.63], [-0.03, 9.39, 18.0], [-4.67, 4.7, 17.55], [-1.55, 10.9, 6.82], [-3.11, 9.34, 6.54], [3.12, 3.12, 8.74], [4.67, 4.67, 8.93], [-1.56, 10.9, 11.09], [-3.11, 9.34, 11.09], [-3.04, 9.29, 13.37], [4.62, 4.77, 13.19], [-1.52, 10.86, 15.38], [3.08, 3.15, 15.64], [-3.14, 9.33, 18.07], [-1.53, 10.89, 17.56], [-1.55, 1.56, 6.82], [3.12, 6.23, 6.54], [3.12, 6.23, 8.74], [-1.56, 1.56, 8.93], [-1.56, 1.56, 11.09], [3.11, 6.23, 11.09], [2.93, 6.21, 13.35], [-1.57, 1.34, 13.2], [-1.57, 1.61, 15.38], [3.18, 6.23, 15.63], [3.15, 6.2, 17.95], [-1.54, 1.59, 17.55], [1.54, 7.82, 29.36], [1.54, 9.9, 28.95], [0.5, 8.86, 27.92], [0.5, 10.94, 27.32], [0.5, 8.86, 25.83], [0.5, 10.94, 25.27], [-0.55, 9.91, 24.27], [1.53, 9.91, 23.69], [1.54, 7.82, 22.19], [1.53, 9.89, 21.63], [0.49, 8.88, 20.55], [0.53, 10.89, 20.13], [-2.61, 3.67, 29.36], [-2.61, 5.75, 28.95], [-3.65, 4.71, 27.92], [-3.66, 6.79, 27.32], [-3.66, 4.71, 25.83], [-3.65, 6.79, 25.27], [-4.69, 5.76, 24.25], [-2.62, 5.75, 23.68], [-2.61, 3.67, 22.21], [-2.59, 5.73, 21.6], [-3.63, 4.7, 20.63], [-3.59, 6.73, 20.09], [-0.54, 5.75, 29.36], [-0.54, 7.82, 28.95], [-1.58, 6.79, 27.92], [-1.58, 8.86, 27.32], [-1.58, 6.79, 25.83], [-1.58, 8.86, 25.27], [-2.62, 7.83, 24.26], [-0.54, 7.83, 23.69], [-0.54, 5.75, 22.21], [-0.53, 7.83, 21.63], [-1.56, 6.77, 20.63], [-1.53, 8.84, 20.14], [3.61, 5.75, 29.36], [3.61, 7.82, 28.95], [2.58, 6.79, 27.92], [2.57, 8.86, 27.32], [2.57, 6.79, 25.83], [2.58, 8.86, 25.27], [1.54, 7.82, 24.25], [3.62, 7.81, 23.69], [3.64, 5.73, 22.21], [3.61, 7.82, 21.62], [2.59, 6.77, 20.56], [2.58, 8.87, 20.12], [-0.54, 1.6, 29.36], [-0.54, 3.67, 28.95], [-1.58, 2.63, 27.92], [-1.58, 4.71, 27.32], [-1.58, 2.63, 25.83], [-1.58, 4.71, 25.27], [-2.61, 3.67, 24.27], [-0.53, 3.67, 23.68], [-0.53, 1.58, 22.18], [-0.56, 3.7, 21.6], [-1.59, 2.65, 20.62], [-1.57, 4.71, 19.98], [1.54, 3.67, 29.36], [1.54, 5.75, 28.95], [0.5, 4.71, 27.92], [0.5, 6.79, 27.32], [0.5, 4.71, 25.83], [0.5, 6.79, 25.27], [-0.54, 5.75, 24.27], [1.55, 5.74, 23.69], [1.55, 3.66, 22.18], [1.55, 5.76, 21.62], [0.48, 4.73, 20.62], [0.49, 6.79, 20.12], [-0.54, 9.9, 29.36], [-0.54, 11.98, 28.95], [-1.58, 10.94, 27.92], [4.65, 6.79, 27.32], [-1.58, 10.94, 25.83], [4.65, 6.79, 25.27], [3.62, 5.74, 24.27], [-0.53, 11.98, 23.68], [-0.56, 9.92, 22.22], [-0.52, 11.99, 21.57], [-1.58, 10.94, 20.55], [4.61, 6.81, 20.12], [-4.69, 5.75, 29.36], [-4.69, 7.82, 28.95], [-5.73, 6.79, 27.92], [0.5, 2.63, 27.32], [-5.73, 6.79, 25.83], [0.5, 2.63, 25.27], [-0.53, 1.59, 24.25], [-4.69, 7.83, 23.66], [-4.71, 5.76, 22.18], [-4.69, 7.82, 21.52], [-5.74, 6.78, 20.44], [0.45, 2.69, 20.09], [-2.61, 7.82, 29.36], [-2.61, 9.9, 28.95], [-3.65, 8.86, 27.92], [2.57, 4.71, 27.32], [-3.66, 8.86, 25.83], [2.58, 4.71, 25.27], [1.54, 3.67, 24.25], [-2.62, 9.9, 23.68], [-2.63, 7.84, 22.19], [-2.63, 9.89, 21.58], [-3.64, 8.87, 20.45], [2.56, 4.75, 20.12]], "largest_force_eV_per_A": 0.076}, "run_times": ["structure search with the learned potential PET-MAD and D3 (204 atoms): 275 s on 16 vCPUs (Intel Xeon).", "r²SCAN+rVV10 relaxation of a slab in our DFT code, 5 runs (96 to 204 atoms): 49 to 1,926 s each on 16 vCPUs (AMD EPYC, Intel Xeon).", "r²SCAN+rVV10 single point of a slab in our DFT code, 3 runs (96 to 204 atoms): 62 to 380 s each on 16 vCPUs (AMD EPYC)."]}